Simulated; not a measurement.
{"formula": "Cu7Si", "space_group": "Fm-3m", "property": "optical response and colour of a metal", "method": {"name": "r²SCAN", "program": "dft", "known_error": "In our tests on 21 metals, its reflectance near 633 nm missed the measured one by 4 percentage points in the median, but by 19 to 28 in copper, TiN and AuAl₂, and in an earlier test by 38 in VN."}, "notes": ["The spectrum is that of independent particles, without local fields or spin–orbit coupling. The free electrons' damping isn't calculated, but taken as 0.1 eV. The transitions between bands are smeared by 0.1 eV, and their lifetimes, which would smooth peaks and dips, are left out.", "A reflectance is a flat surface's at normal incidence, and the colour is that of its mirror reflection in daylight. They and ε are means over polarisations. The film is free-standing and has that mean ε, and the sunlight is AM1.5G. The sphere is far smaller than the wavelength, and a value for a range is a mean over photon energy.", "r²SCAN puts the filled d bands of Cu too high, so any transitions from them begin too low, in a true metal by some tenths of an eV.", "The lowest plasmon is taken as the first energy at which ε₁ rises through zero with an ε₂ under 2, or under 5 if that zero is sharp. The strongest peak of energy loss can lie far higher. Over 8 eV ε₁ often grazes zero, so the plasmon can be many eV wide, and another zero could have counted. Its energy hasn't been tested against measurement."], "values": {"unscreened_plasma_energy_of_free_electrons_eV": 6.15, "lowest_plasmon_eV": 13.92, "interband_onset_eV": null, "reflectance_percent": {"450 nm": 58, "550 nm": 62, "633 nm": 69, "650 nm": 71}, "permittivity_at_633_nm": {"ε1": -12, "ε2": 12}, "interband_ε2": {"0.5 eV": 138, "0.75 eV": 63, "1 eV": 63, "1.25 eV": 24, "1.5 eV": 13, "2 eV": 12, "3 eV": 9.2, "5 eV": 5.9}, "plasmonic_quality_−ε1/ε2_at_633_nm": 0.96, "colour_CIELAB": {"L*": 84, "a*": 2, "b*": 3, "C*": 3}, "sunlight_absorbed_by_an_opaque_piece_percent": 24, "daylight_through_a_10_nm_film_percent": 29, "absorption_of_a_small_sphere_in_water_um2_per_um3": {"400 to 700 nm": 20, "700 to 1350 nm": 2.3}, "mean_interband_ε2_from_800_to_2500_nm": 51}, "structure": {"cell": {"a": 7.167}, "sites": [["Cu", "4a", 0, 0, 0], ["Cu", "24d", 0, 0.25, 0.25], ["Si", "4b", 0.5, 0.5, 0.5]], "relaxed_in": "r²SCAN", "starting_structure": "a calculated one from the Alexandria database"}, "ground_state": {"method": "r²SCAN", "program": "dft", "energy_above_hull_meV_per_atom": 12, "magnetic_order": "none"}, "notes_on_the_results": {"notes": ["The DFT code found the electrons' ground state again for the spectrum, with its own PAW datasets, at the structure that an earlier build had relaxed. The spectrum's ε₁ includes, at each photon energy, the part from the empty bands above those that are summed, and from the atoms' cores where their datasets allow that.", "With the transitions between bands, the lowest plasmon lies at 13.92 eV, where the mean ε₁ rises through zero and ε₂, with the free electrons' part, is 1.6.", "Up to 8 eV, the mean ε₂ of the transitions between bands has a local peak of 7.6 at 4.4 eV. It is already over 1 at 0.3 eV, the lowest energy that is looked at, so no onset is given. A clear window, in which it stays under 1 just above the plasmon, is looked for only where the plasmon lies under 5 eV.", "Between 0.5 and 5 eV, a small sphere of it in water absorbs with its most prominent peak at 3.76 eV, where its cross-section for each volume is 67 μm² per μm³ and ε is −2.5 + 5.9i. The sphere's plasmon needs ε₁ near −3.5 and a small ε₂.", "ε₁ only grazes zero at the plasmon of 13.92 eV, so a small change in ε₁ would remove that crossing. At energies just above the plasmon it stays under 0.01, and it turns negative again at 14.06 eV. Its widest positive stretch after that is from 16.22 eV to the spectrum's end, at 20.81 eV."]}, "run_times": {"this_property": ["r²SCAN single point with independent-particle optics (8 atoms, 9×9×9 k-mesh, 31 empty bands, k·p interpolation between the k-points): 36 s on 16 vCPUs (Intel Xeon)."]}}